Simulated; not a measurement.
{"formula": "TaAu4Zn5", "space_group": "P4/mmm", "property": "relaxed structure and formation energy", "method": {"name": "r²SCAN", "program": "dft", "known_error": "On alloys and other crystals with few anions or none in our tests, it missed measured formation enthalpies by 0.05 eV per atom and volumes by 1.5% on average. Its competing phases and elements may have used any of our builds. Put on one zero, their energies agreed within 0.13 meV per atom in nine of ten, but about one magnetic run in fifty ended in another state."}, "notes": ["The values with spin–orbit coupling rest on a further run, with no atom moved. All the others leave it out.", "The hull is built from a list of measured and predicted phases of these elements, in the same method. Most of those were relaxed by a learned potential and then loosely by DFT, which in a few left the potential's cell as it was.", "In our tests the cohesive energies of 22 transition metals missed by 0.4 eV per atom on average, and a compound carries its elements' errors in proportion.", "The states at the Fermi level are averaged over about 0.1 eV.", "A label such as Au1 counts that element's sites, in the structure's order.", "The formation energy is relative to bcc Ta, fcc Au and hcp Zn.", "Our list of phases has no other structure of this formula, so none was compared."], "structure": {"cell": {"a": 2.935, "c": 18.16}, "sites": [["Ta", "1a", 0, 0, 0], ["Au", "2g", 0, 0, 0.2032], ["Au", "2g", 0, 0, 0.401], ["Zn", "1d", 0.5, 0.5, 0.5], ["Zn", "2h", 0.5, 0.5, 0.1046], ["Zn", "2h", 0.5, 0.5, 0.3015]], "relaxed_in": "r²SCAN", "before_relaxation": {"source": "a calculated one from the Alexandria database", "space_group": "P4/mmm", "cell": {"a": 2.914, "c": 19.118}, "sites": [["Ta", "1a", 0, 0, 0], ["Au", "2g", 0, 0, 0.2019], ["Au", "2g", 0, 0, 0.4006], ["Zn", "1d", 0.5, 0.5, 0.5], ["Zn", "2h", 0.5, 0.5, 0.1021], ["Zn", "2h", 0.5, 0.5, 0.3006]]}}, "values": {"formation_energy_eV_per_atom": -0.169, "energy_above_hull_meV_per_atom": 46, "cohesive_energy_eV_per_atom": 3.07, "band_gap_eV": 0.0, "states_at_fermi_level_per_eV_per_atom": 0.28, "unenhanced_sommerfeld_coefficient_mJ_per_K2_per_mol_of_atoms": 0.66, "density_g_per_cm3": 13.75, "volume_Å3_per_atom": 15.65, "magnetic_order": "none", "formation_energy_with_spin_orbit_eV_per_atom": -0.176, "band_gap_with_spin_orbit_eV": 0.0, "states_at_fermi_level_with_spin_orbit_per_eV_per_atom": 0.29, "dimensions_of_bonding": 3, "is_polar": false, "nearest_neighbours_Å": {"Au–Zn": 2.74, "Ta–Zn": 2.81}, "neighbours": {"Ta": "8 Zn at 2.81 Å and 4 Ta at 2.94 Å [cuboctahedron]", "Au1": "8 Zn at 2.74 Å and 4 Au at 2.94 Å [cuboctahedron]", "Au2": "8 Zn at 2.75 Å and 4 Au at 2.94 Å [cuboctahedron]", "Zn1": "8 Au at 2.75 Å and 4 Zn at 2.94 Å [cuboctahedron]", "Zn2": "4 Au at 2.74 Å, 4 Ta at 2.81 Å and 4 Zn at 2.94 Å [cuboctahedron]", "Zn3": "8 Au (4 at 2.74 and 4 at 2.75 Å) and 4 Zn at 2.94 Å [cuboctahedron]"}, "shortest_distances_of_other_pairs_Å": {"Ta–Au": 3.69}, "lowest_mixture_of_other_formulas": [{"formula": "AuZn", "space_group": "P2_13", "share_of_atoms": 0.788, "formation_energy_eV_per_atom": -0.232, "structure_is_by_analogy": true}, {"formula": "Ta6Zn7", "space_group": "R-3m", "share_of_atoms": 0.197, "formation_energy_eV_per_atom": -0.154, "structure_is_from": "the Materials Project"}, {"formula": "Ta3Au2", "space_group": "I4/mmm", "share_of_atoms": 0.015, "formation_energy_eV_per_atom": -0.172, "structure_is_by_analogy": true}], "energy_above_that_mixture_meV_per_atom": 46}, "notes_on_the_results": {"notes": ["DFT reaches this structure both by itself and after a learned potential has taken the relaxation's first steps. No distortion of lower symmetry was looked for, except any that an order of spins or orbitals brings, so the crystal may be unstable against one.", "The AuZn in the mixture lies 10 meV per atom below a measured form, which is in space group Pm-3m (COD 1510322).", "No lower state came from starting with parallel or opposed spins."]}, "run_times": {"relaxation_and_ground_state": ["The learned potential PET-MAD, first guess at the structure, which DFT may not use (10 atoms): 9 s on 4 vCPUs (AMD EPYC).", "r²SCAN single point, 10 runs: from 9 s (10 atoms, 196 k-points, light settings) to 29 s (20 atoms, 98 k-points, spin-polarised, light settings) on 4 vCPUs (AMD EPYC), summing to 2.4 min.", "r²SCAN single point, 3 runs (20 atoms, spin-polarised, light settings): from 11 s (121 k-points) to 15 s (98 k-points) on 16 vCPUs (AMD EPYC), summing to 40 s.", "r²SCAN relaxation, 2 runs (10 atoms): 9 s (324 k-points, 6 steps) and 13 s (576 k-points, 5 steps) on 16 vCPUs (AMD EPYC).", "r²SCAN relaxation (10 atoms, 98 k-points, 5 steps): 14 s on 4 vCPUs (AMD EPYC).", "r²SCAN single point with band energies (10 atoms, 507 k-points, bands at 155 k-points): 14 s on 16 vCPUs (AMD EPYC).", "r²SCAN single point with density of states (10 atoms, 162 k-points, 1,296-point k-mesh for the density of states): 22 s on 4 vCPUs (AMD EPYC).", "r²SCAN+SOC single point with density of states (10 atoms, 162 k-points, 1,296-point k-mesh for the density of states): 28 s on 16 vCPUs (AMD EPYC).", "Together these used 40 vCPU-minutes."]}}